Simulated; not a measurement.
{"formula": "C12H15NO4S", "space_group": "P-1", "property": "band gap", "method": {"name": "HSE06, without phonons or spin–orbit coupling, but for the values that name the coupling", "program": "dft", "known_error": "In our tests on crystals of molecules or rare-gas atoms, HSE06's gap was 2 to 4.6 eV narrower than our G₀W₀'s and 3.8 narrower than one measured band gap, though 0.3 above one edge of absorption."}, "notes": ["Coordinates of k are in the reciprocal axes of the conventional cell."], "structure": {"cell": {"a": 8.035, "b": 9.365, "c": 9.392, "alpha": 99.81, "beta": 102.76, "gamma": 107.18}, "sites": [["C", "2i", 0.0184, 0.17, 0.0943], ["C", "2i", 0.025, 0.416, 0.6793], ["C", "2i", 0.154, 0.3056, 0.1555], ["C", "2i", 0.1656, 0.4787, 0.8306], ["C", "2i", 0.215, 0.4153, 0.0639], ["C", "2i", 0.3045, 0.1273, 0.7975], ["C", "2i", 0.3201, 0.9878, 0.318], ["C", "2i", 0.3256, 0.8695, 0.6895], ["C", "2i", 0.4027, 0.1475, 0.3655], ["C", "2i", 0.406, 0.0307, 0.7392], ["C", "2i", 0.4167, 0.8998, 0.266], ["C", "2i", 0.4201, 0.78, 0.6377], ["H", "2i", 0.0237, 0.9103, 0.8399], ["H", "2i", 0.022, 0.3032, 0.6227], ["H", "2i", 0.0512, 0.8601, 0.0246], ["H", "2i", 0.0589, 0.4947, 0.6084], ["H", "2i", 0.1102, 0.5929, 0.3105], ["H", "2i", 0.1762, 0.5945, 0.887], ["H", "2i", 0.165, 0.089, 0.7247], ["H", "2i", 0.1834, 0.9339, 0.324], ["H", "2i", 0.1865, 0.8145, 0.6895], ["H", "2i", 0.3002, 0.4808, 0.824], ["H", "2i", 0.2983, 0.117, 0.9108], ["H", "2i", 0.3674, 0.4638, 0.3279], ["H", "2i", 0.3549, 0.7751, 0.2293], ["H", "2i", 0.3719, 0.2485, 0.8043], ["H", "2i", 0.3578, 0.6551, 0.5993], ["O", "2i", 0.1067, 0.1612, 0.424], ["O", "2i", 0.1073, 0.3754, 0.9237], ["O", "2i", 0.3507, 0.53, 0.1158], ["O", "2i", 0.3963, 0.3745, 0.5675], ["N", "2i", 0.2572, 0.3656, 0.3068], ["S", "2i", 0.283, 0.2616, 0.4292]], "relaxed_in": "r²SCAN+rVV10", "starting_structure": "a measured one from the Crystallography Open Database"}, "values": {"band_gap_eV": 4.27, "gap_type": "indirect", "valence_top_at": "zone-boundary point k = (0, 0, 0.5)", "conduction_bottom_at": "zone-boundary point k = (0, 0.5, 0)", "least_direct_gap_eV": 4.36, "least_direct_gap_at": "zone-boundary point k = (0, 0.5, −0.5)", "band_gap_with_spin_orbit_eV": 4.27}, "ground_state": {"method": "r²SCAN+rVV10", "program": "dft", "energy_above_hull_meV_per_atom": 215, "band_gap_eV": 3.38, "magnetic_order": "none"}, "notes_on_the_results": {"notes": ["Spin–orbit coupling doesn't change the gap in r²SCAN on this structure, and so is taken not to change HSE06's."]}, "run_times": {"this_property": ["HSE06 single point with band energies (66 atoms, 12 k-points, bands at 6 k-points): 24 s on 32 vCPUs (Intel Xeon).", "r²SCAN single point, 2 runs (66 atoms): 9 s (18 k-points) and 16 s (72 k-points) on 16 vCPUs (AMD EPYC).", "r²SCAN single point with band energies, 2 runs (66 atoms, 18 k-points): 13 s (bands at 21 k-points) and 21 s (bands at 70 k-points) on 16 vCPUs (AMD EPYC).", "r²SCAN+SOC single point with band energies (66 atoms, 18 k-points, with a search for the band edges over many further k-points): 27 s on 16 vCPUs (AMD EPYC).", "Together these used 36 vCPU-minutes.", "Of these, the runs added for a study of the band edges with spin–orbit coupling (methods run: r²SCAN, r²SCAN+SOC) used 23 vCPU-minutes.", "A calculation may also rest on runs that weren't added for it."]}}